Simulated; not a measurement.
{"formula": "Ta2MnRh", "space_group": "P4/mmm", "property": "magnetic ordering temperature, exchange couplings and magnons", "method": {"name": "r²SCAN linear response, with a classical Monte Carlo", "program": "The DFT code and UppASD 6.0.2"}, "notes": ["The spins are turned slightly, with all the electrons free to relax, and the energy is mapped on E = −Σ J e·e over pairs of unit vectors, so a positive J favours parallel spins.", "The Curie–Weiss temperature is much rougher than an ordering temperature, and can have the wrong sign where couplings compete.", "A coupling's neighbours are the number of such pairs that an atom of its first site has, on average.", "The values leave out spin–orbit coupling.", "The remaining notes are on the crystal's structure and ground state.", "r²SCAN can give a metal moments that are too large, or that the real one lacks, and can choose the wrong order."], "values": {"curie_temperature_K": 1030, "mean_field_temperature_K": 1340, "curie_weiss_temperature_K": 1340, "model_keeps_the_order": true, "magnon_bandwidth_meV": 339, "spin_wave_stiffness_meV_Å2": 747, "exchange_stiffness_pJ_per_m": 12, "mean_spins_with_what_they_induce_μB": {"Mn": 2.61}, "chief_couplings": [{"pair": "Mn–Mn", "distance_Å": 2.88, "neighbours": 4, "J_meV": 35.4}, {"pair": "Mn–Mn", "distance_Å": 4.07, "neighbours": 4, "J_meV": 17.5}, {"pair": "Mn–Mn", "distance_Å": 5.76, "neighbours": 4, "J_meV": 23.2}, {"pair": "Mn–Mn", "distance_Å": 6.44, "neighbours": 8, "J_meV": 3.5}, {"pair": "Mn–Mn", "distance_Å": 8.63, "neighbours": 8, "J_meV": 2.1}, {"pair": "Mn–Mn", "distance_Å": 8.63, "neighbours": 4, "J_meV": 0.6}]}, "structure": {"cell": {"a": 2.878, "c": 7.613}, "sites": [["Ta", "2g", 0, 0, 0.2518], ["Mn", "1c", 0.5, 0.5, 0], ["Rh", "1d", 0.5, 0.5, 0.5]], "relaxed_in": "r²SCAN", "starting_structure": "a calculated one from the Alexandria database"}, "ground_state": {"method": "r²SCAN", "program": "dft", "energy_above_hull_meV_per_atom": 129, "magnetic_order": "ferromagnetic"}, "notes_on_the_results": {"notes": ["In this calculation it is a metal. The moment on Ta (0.21 μB) counts as induced, and not as a spin. Induced moments are by Hirshfeld's partitioning.", "All of one atom's couplings add up to: Mn +346 meV. The model fades them out between 12 and 24 Å, and each sum is of the faded ones, though the chief couplings are given whole.", "In the model this order is stable against every small turn, so no spiral, canting or other order lies lower.", "The magnons are from linear spin-wave theory without anisotropy. Their stiffness is the geometric mean of three principal values that run from 250 to 1300 meV Å². The higher magnons would be broadened by the electrons' spin flips.", "The response is on a k-mesh of 2,023 points, with a smearing of 0.1 eV.", "A metal's distant couplings converge slowly. In our test on 142 metals of up to 16 atoms, by the force theorem, a k-mesh 1.5 times as fine, with the couplings faded out by 36 Å, changed the mean-field temperature by a median 1%. It changed those stiffnesses and magnon speeds that we would give as values by a median 3%, and one in ten by over 14%, and it reversed the order's stability against small turns in 9 of the metals."]}, "run_times": {"this_property": ["r²SCAN single point (4 atoms, 256 k-points, spin-polarised, light settings): 8 s on 4 vCPUs (Intel Xeon).", "r²SCAN single point with exchange couplings (4 atoms, 2,023 k-points, spin-polarised): 5.0 min on 4 vCPUs (Intel Xeon).", "UppASD, classical Heisenberg Monte Carlo temperature scan with the model's ground state and spin waves (1 spin and 461 couplings per cell, supercells of some thousands of spins): 7.5 min on 2 vCPUs (AMD EPYC).", "Together these used 36 vCPU-minutes."]}}